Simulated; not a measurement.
{"material": "amorphous Ga₃₉Zn₃₉In₂₂ oxide", "nominal_atomic_percent": {"Ga": 16.92, "In": 9.54, "O": 56.62, "Zn": 16.92}, "how_its_cells_were_made": "The learned potential PET-MAD-S 1.6 cooled 6 melts of about 98 atoms (starting temperature 3300 to 3500 K) at 72 to 76 K/ps, with its pressure corrected to DFT's, to 45% of their starting temperature, and then to 300 K in a few ps. VASP, in r²SCAN+rVV10 without spin, then relaxed each glass's atoms and volume at 0 K. Springs kept the hot anions from pairing. So fast a quench leaves more disorder than a real glass has, and the composition may really crystallise or unmix.", "cell": "Number 2 of 6. One cell's values scatter about the glass's.", "atoms_in_the_cell": {"Ga": 16, "In": 10, "O": 55, "Zn": 16}, "structure": {"method": "A learned potential's quench, last relaxed in r²SCAN+rVV10 by our DFT code.", "cubic_cell_side_angstrom": 10.705, "positions_angstrom": {"Ga": [[4.12, 8.32, 5.68], [3.66, 9.03, 2.66], [3.25, 3.36, 0.09], [7.1, 7.4, 6.03], [9.2, 7.29, 3.79], [6.15, 2.55, 8.62], [7.57, 3.19, 3.3], [10.57, 2.63, 4.52], [7.33, 8.51, 0.04], [0.96, 5.18, 10.15], [1.64, 8.33, 0.28], [4.45, 0.5, 6.65], [3.04, 5.31, 5.04], [4.45, 8.77, 9.05], [0.21, 4.88, 7.01], [10.5, 10.62, 9.93]], "In": [[4.86, 1.05, 2.95], [5.93, 6.33, 3.34], [1.91, 2.48, 8.19], [10.64, 2.59, 1.38], [7.57, 1.01, 0.44], [8.35, 5.85, 0.9], [10.0, 7.8, 8.22], [1.23, 10.68, 6.26], [9.47, 1.62, 7.68], [2.87, 5.93, 7.95]], "O": [[0.63, 0.6, 0.77], [0.2, 8.83, 9.95], [2.1, 4.48, 6.48], [4.18, 7.19, 2.63], [8.74, 0.19, 9.27], [0.04, 9.13, 6.83], [6.79, 1.78, 2.42], [0.41, 10.21, 4.34], [4.79, 4.91, 4.63], [8.29, 0.4, 6.39], [3.11, 9.28, 10.23], [9.71, 6.2, 2.41], [4.25, 9.4, 7.22], [2.8, 1.23, 6.73], [5.02, 3.88, 8.02], [8.09, 8.46, 7.11], [5.2, 0.96, 5.02], [6.16, 9.27, 9.51], [7.79, 6.3, 4.6], [2.22, 5.14, 3.4], [4.38, 4.82, 0.42], [9.26, 5.81, 7.25], [7.23, 3.36, 5.14], [1.14, 2.18, 3.25], [3.11, 6.86, 6.08], [7.01, 7.39, 1.57], [2.41, 4.31, 9.25], [7.15, 4.94, 10.07], [7.88, 2.98, 8.02], [5.37, 9.78, 2.48], [0.1, 7.09, 4.69], [5.73, 7.95, 4.94], [4.11, 2.74, 1.9], [1.59, 3.79, 0.93], [1.8, 8.64, 2.1], [5.92, 0.97, 7.66], [6.52, 5.98, 7.04], [3.08, 0.18, 2.18], [8.47, 7.38, 9.79], [9.95, 4.91, 10.6], [8.03, 9.86, 1.08], [6.95, 4.65, 2.32], [6.05, 2.19, 10.41], [10.68, 3.44, 8.19], [9.36, 2.85, 3.13], [10.33, 4.37, 5.2], [0.83, 6.24, 8.37], [3.06, 9.23, 4.5], [0.61, 0.76, 8.48], [1.9, 6.53, 0.26], [3.14, 1.83, 9.82], [8.46, 8.91, 4.02], [0.05, 1.71, 6.02], [9.03, 2.41, 0.21], [4.37, 6.94, 8.91]], "Zn": [[8.41, 4.8, 5.78], [1.19, 0.12, 2.7], [2.78, 0.38, 0.26], [2.57, 3.34, 2.79], [6.92, 1.51, 5.75], [0.34, 5.46, 3.61], [3.19, 6.0, 1.57], [7.13, 9.25, 2.76], [7.35, 10.09, 8.0], [8.88, 3.75, 9.5], [5.66, 4.42, 6.26], [1.26, 8.44, 4.12], [5.33, 5.34, 9.46], [7.73, 6.03, 8.52], [9.33, 9.69, 5.54], [5.83, 3.58, 1.09]]}}, "density": {"method": "The volume that VASP's r²SCAN+rVV10 gave after the learned potential's quench.", "known_error": "It was 4% from the measured density (root mean square) in 45 oxide glasses and dense films.", "g_per_cm3": 5.67}, "thermal_conductivity": {"method": "Calculated by the harmonic theory of Allen and Feldman, in r²SCAN+rVV10 without spin, by our plane-wave PAW DFT code. That relaxed the cell's atoms again at its volume, to 0.003 eV/Å, and found its force constants by perturbation theory, at 500 eV and Γ. They were interpolated to 4×4×4 wavevectors, with the long-ranged forces of the Born charges. A mode's diffusivity sums its couplings to the others by the heat flux, and we gave that sum's delta function a Gaussian's standard deviation of 1 meV, which is four spacings of the lower half of the modes. The modes have Bose–Einstein statistics, and the structure is frozen at every temperature. Anharmonicity, the long free paths of sound waves, any electrons' heat and a film's interfaces are left out.", "known_error": "It usually reads low, and it failed its check on films. For about 55 bulk oxide glasses at room temperature, it gave a median 0.8 of the measured value, and 0.65 to 1.1 for eight in ten. About a quarter of those were measured as diffusivities, which we multiplied by our own heat capacities. For 19 oxide and nitride films the median was 0.8 too, but that range was 0.5 to 1.6, and it predicted the changes between one laboratory's films no better than assuming none. In–Zn and In–Ga–Zn oxides read 0.45 to 0.75, and no oxide of Hf or Zr could be checked. Other temperatures are nearly unchecked, and the cold values can be much lower still, as Si₃N₄'s was at 100 K.", "at_300_k_w_per_m_k": 0.734, "along_x_y_and_z_at_300_k_w_per_m_k": [0.775, 0.692, 0.737], "by_temperature_w_per_m_k": {"100 K": 0.437, "150 K": 0.56, "200 K": 0.641, "250 K": 0.696, "300 K": 0.734, "400 K": 0.781, "500 K": 0.806, "600 K": 0.821}}, "dielectric_response": {"method": "Perturbation theory in r²SCAN+rVV10 by our DFT code, on a shifted 2×2×2 mesh, with the ions' part from the harmonic modes at Γ. One soft mode can dominate that part in a cell.", "known_error": "These weren't themselves checked against measurements. In 356 oxide cells both constants were a median 2% above those of a method in VASP, whose static constant erred by about 25% against measured oxides. That one was 1.6 to 1.8 times too high for five of nine films with much La or Zr, and only 0.4 to 0.6 of the four highest measured constants, those of Nb₂O₅, SrTa₂O₆, LaLuO₃ and a bismuth borate.", "electronic_dielectric_constant": 3.94, "static_dielectric_constant": 14.4, "mean_born_charges_e": {"Ga": 2.85, "In": 3.22, "O": -2.03, "Zn": 2.1}}, "run_times": ["r²SCAN+rVV10 relaxation, perturbation theory with a field and Allen–Feldman sums in our DFT code (97 atoms): 583 s on 16 vCPUs (AMD EPYC)."]}